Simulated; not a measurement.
{"formula": "RbAcSn2Br8", "space_group": "P-1", "property": "Mössbauer parameters", "of": {"nucleus": "119Sn"}, "method": {"name": "r²SCAN+rVV10", "program": "dft", "known_error": "In our tests its isomer shifts missed 27 measured ones by 0.12 mm/s on average, and its splittings were typically a quarter off, and too large for tin(II)."}, "notes": ["The parameters are for atoms at rest. Velocities are for the γ ray of 23.87 keV. The splitting has the sign of eQVzz, for the excited level's tabulated quadrupole moment Q of −132 mb (Stone, IAEA, INDC(NDS)-0833, 2021).", "The isomer shift is against CaSnO₃ or SnO₂, from the density at the nucleus by a straight line that is fitted to the measured shifts of 27 sites. How well it ranks similar crystals hasn't been tested.", "Spin–orbit coupling is left out, which can move the gradients at and beside Sn. In our tests it moved some heavy elements' by next to nothing, and Bi's in Bi₂Se₃ by over half.", "The remaining notes are on the crystal's structure and ground state.", "The gap of a halide in r²SCAN+rVV10 is typically 25 to 35% too narrow, by our tests."], "values": {"sites": {"Sn": {"isomer_shift_mm_per_s": 3.92, "quadrupole_splitting_mm_per_s": 0.94, "Vzz_1e21_V_per_m2": -11.2, "asymmetry": 0.14, "Vzz_axis": "at 17° to its shortest bond (to Br)"}}}, "structure": {"cell": {"a": 6.604, "b": 7.211, "c": 9.681, "alpha": 84.17, "beta": 84.57, "gamma": 89.62}, "sites": [["Rb", "1a", 0, 0, 0], ["Ac", "1b", 0, 0, 0.5], ["Sn", "2i", 0.5151, 0.5036, 0.2396], ["Br", "2i", 0.2556, 0.8408, 0.2658], ["Br", "2i", 0.2559, 0.3586, 0.4752], ["Br", "2i", 0.2758, 0.8584, 0.7212], ["Br", "2i", 0.2498, 0.3877, 0.0722]], "relaxed_in": "r²SCAN+rVV10", "starting_structure": "a calculated one from the Alexandria database"}, "ground_state": {"method": "r²SCAN+rVV10", "program": "dft", "energy_above_hull_meV_per_atom": 109, "magnetic_order": "none"}, "notes_on_the_results": {"notes": ["By Löwdin's projections, Sn's valence shell holds 1.92 s and 1.46 p electrons, of which the p orbital along the axis of Vzz holds 0.54 electrons, and the two across it 0.46 each on average. These counts move charge from anions to cations, so they compare only between sites with like neighbours, and to about 0.03 electron. In our tests an imbalance of under 0.2 electron followed the gradient poorly. In a few test crystals an s electron was worth about +3.6 mm/s of shift, and a p electron −0.4."]}, "run_times": {"this_property": ["r²SCAN+rVV10 single point with electric field gradients (12 atoms, 90 k-points): 32 s on 16 vCPUs (Intel Xeon).", "r²SCAN+rVV10 single point (12 atoms, 90 k-points): 19 s on 16 vCPUs (AMD EPYC).", "Together these used 14 vCPU-minutes."]}}